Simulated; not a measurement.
{"formula": "Mg2ScMoO6", "space_group": "P1", "property": "refractive index and optical absorption", "method": {"name": "r²SCAN+U by independent particles, moved to HSE06's gap, without excitons, local fields, phonons or spin–orbit coupling", "program": "dft", "known_error": "We have no test on magnets, and in our tests on 54 other crystals with direct gaps over 1.2 eV, it missed the refractive index measured below the gap by 3% on average."}, "notes": ["Those differ slightly, which adds to the error of any difference between the runs, and can by itself fail a check.", "In a magnet one shift for all transitions is crude, and those within an ion's own shell, which colour many such crystals, are missing.", "The onsets share the error of HSE06's gap. In our one test on a magnet of a 4d or 5d metal HSE06's gap was about 2 eV wider than the measured one, and in 44 magnetic insulators of 3d metals it missed by 0.7 eV on average.", "The remaining notes are on the crystal's structure and ground state.", "The gap in r²SCAN+U may be too narrow, but a U on Mo or W can also open a gap in a crystal that is really a metal.", "r²SCAN+U can choose the wrong magnetic order, or give one to a crystal that really has none.", "A U can give moments to a compound with one d electron that really has none, as it does the metal SrVO₃, and VO₂, whose ions really pair."], "caution": "Some of these results are doubtful; see the notes after them.", "values": {"refractive_index_at_long_wavelengths": 2.14, "electronic_permittivity": 4.6, "refractive_index_at_589_nm": 2.28, "refractive_index_at_589_nm_by_polarisation": {"at 5° from c": 2.16, "perpendicular to the ac plane": 2.29, "at 22° from a": 2.38}, "birefringence_at_long_wavelengths": 0.064, "birefringence_at_589_nm": 0.219, "abbe_number": null, "onset_of_direct_absorption_at_1_per_μm_eV": 2.02, "onset_above_band_gap_eV": 0.09, "onset_of_direct_absorption_at_10_per_μm_eV": 3.98, "direct_absorption_at_589_nm_per_μm": 5.0, "efficiency_of_an_ideal_solar_cell_0.5_μm_thick_by_direct_absorption_percent": 14.5}, "structure": {"cell": {"a": 5.16, "b": 5.182, "c": 5.53, "alpha": 62.11, "beta": 62.74, "gamma": 60.69}, "sites": [["Mg", "1a", 0, 0, 0], ["Mg", "1a", 0.4944, 0.5126, 0.5021], ["Sc", "1a", 0.7894, 0.7923, 0.6393], ["Mo", "1a", 0.2901, 0.306, 0.1204], ["O", "1a", 0.0919, 0.3983, 0.8323], ["O", "1a", 0.1786, 0.9259, 0.3203], ["O", "1a", 0.3876, 0.6948, 0.8248], ["O", "1a", 0.5521, 0.2087, 0.3146], ["O", "1a", 0.6764, 0.0984, 0.8289], ["O", "1a", 0.9053, 0.584, 0.3127]], "relaxed_in": "r²SCAN+U (U = 2.7 eV on Mo)", "starting_structure": "a calculated one from the Alexandria database"}, "ground_state": {"method": "r²SCAN+U", "program": "dft", "energy_above_hull_meV_per_atom": 50, "magnetic_order": "antiferromagnetic"}, "notes_on_the_results": {"notes": ["Every transition is moved up by 0.44 eV, which makes the least direct gap 1.99 eV, as in HSE06. The band gap in HSE06 is 1.93 eV, and without phonons nothing is absorbed between the two.", "The transition across r²SCAN+U's least direct gap is weak: its Kane energy 2|p|²/m is 0.03 eV, as a mean over polarisations. No transition at that point up to 3.0 eV higher has a mean Kane energy of 1 eV.", "The polarisations' onsets lie close together: their spread, from where one reaches 1 per μm to where all do, is 0.05 eV.", "Up to 9 eV, the mean ε₂, smoothed, has peaks of 0.74 at 2.2 eV, 0.22 at 2.8 eV, 4.0 at 5.3 eV and 4.8 at 7.0 eV.", "Light of 589 nm lies above the direct gap, so the index there is the real part of a complex one, which we haven't tested and which can change fast with the wavelength. The mean index doesn't rise from 656 nm to 486, where it is 2.28 and 2.21, so it has no Abbe number.", "Sunlight (AM1.5G) offers 16.3 mA/cm² above the band gap of 1.93 eV, of which a film 500 nm thick on a mirror, with no reflection at its front, absorbs 9.8 by direct transitions. With only the radiative loss of a perfect absorber with that gap, a film's efficiency would be 14.5%.", "HSE06 can hold up moments and open a false gap in a compound of a 4d or 5d metal that is really a metal, as many ruthenates and molybdates are."]}, "run_times": {"this_property": ["HSE06 single point with band energies (20 atoms, 32 k-points, bands at 2 k-points, spin-polarised): 79 s on 16 vCPUs (AMD EPYC).", "PBEsol+U single point, 2 runs (20 atoms, 12 k-points, spin-polarised): 10 to 13 s each on 4 vCPUs (AMD EPYC).", "PBEsol+U search for the lowest filling of the orbitals (20 atoms, 12 k-points, spin-polarised, light settings): 62 s on 4 vCPUs (AMD EPYC).", "HSE06 single point with band energies (20 atoms, 32 k-points, bands at 2 k-points, spin-polarised): 3.7 min on 16 vCPUs (AMD EPYC).", "r²SCAN+U single point with independent-particle optics, 2 runs (20 atoms, 196 k-points, spin-polarised): 2.3 min (1 k-point for the optics, 47 empty bands) and 32 min (72 empty bands) on 16 vCPUs (AMD EPYC).", "Together these used 11 vCPU-hours."]}}